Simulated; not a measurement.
{"formula": "Rh7Pd", "space_group": "Fm-3m", "property": "orbital make-up of the electronic states", "method": {"name": "r²SCAN, with Löwdin's projections of the states", "program": "our DFT code", "known_error": "In our tests on 61 crystals, our DFT code and VASP agreed within 0.05 eV on a centre and 1 point on a share nine times in ten, but another choice of orbitals often changes a share by 10 to 60% of itself, and typically moves a centre by 0.1 eV, or by 0.3 for an early metal's d and 0.7 for a metal's p."}, "notes": ["Our DFT code projects the states on free atoms' orbitals, made orthogonal by Löwdin's method, and our own script averages over energy, so counts and shares are approximate.", "A shell's centre is the mean energy of the middle 80% of its filled states, over all its element's atoms, and its marks are the means around their 10% and 90% points. Its count includes its share of the bonds, so a formally empty shell has one too.", "Energies are from the Fermi level, and states are counted down to −12 eV. A shell may have gaps between its marks, so its centre is a mean and needn't be a level. Weight in a distant band can pull a mark far out, and the centre too.", "Densities of states are of both spins, and are converged to about 5%, except beside narrow peaks and in dips. Those at the Fermi level are averaged over about 0.1 eV, so beside a steep edge they take in its tail.", "The rest of the states lies in shells that aren't named, such as most elements' outer s, or in no orbital, as between the atoms. Most metals' empty p shells aren't projected on, so their neighbours' counts and shares take in part of that weight."], "values": {"filled_shells": {"Rh 4d": {"electrons_per_atom": 8.1, "centre_eV": -2.99, "lower_mark_eV": -5.4, "upper_mark_eV": -0.6}, "Pd 4d": {"electrons_per_atom": 9.1, "centre_eV": -3.76, "lower_mark_eV": -5.6, "upper_mark_eV": -1.2}}, "states_at_the_fermi_level_per_eV_per_atom": 1.48, "mean_states_per_eV_per_atom_in_ranges_from_the_fermi_level": {"−1.5 to 0 eV": 1.33, "−0.3 to 0 eV": 1.39, "0 to 0.3 eV": 1.67, "0 to 1.5 eV": 0.99}, "shares_at_the_fermi_level_percent": {"Rh 4d": 86, "Pd 4d": 11, "the rest": 4}, "states_at_the_fermi_level_per_eV_per_atom_of_its_element": {"Rh 4d": 1.45, "Pd 4d": 1.27}}, "structure": {"cell": {"a": 7.626}, "sites": [["Rh", "4a", 0, 0, 0], ["Rh", "24d", 0, 0.25, 0.25], ["Pd", "4b", 0.5, 0.5, 0.5]], "relaxed_in": "r²SCAN", "starting_structure": "a calculated one from the Open Quantum Materials Database"}, "ground_state": {"method": "r²SCAN", "program": "our DFT code", "energy_above_hull_meV_per_atom": 55, "magnetic_order": "none"}, "notes_on_the_results": {"notes": ["Within 1.5 eV of the Fermi level the density of states, per eV and atom and averaged over about 0.1 eV, is highest (1.70) at +0.15 eV. Within 1.5 eV of the Fermi level it is lowest (0.20) at +1.40 eV."]}, "run_times": {"this_property": ["Our DFT code, r²SCAN single point with density of states (8 atoms, 8×8×8 k-mesh, 15×15×15 k-mesh for the density of states): 26 s on 4 vCPUs (AMD EPYC)."]}}